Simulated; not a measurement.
{"formula": "Ca2NiAgN", "space_group": "P4/mmm", "property": "optical response and colour of a metal", "method": {"name": "r²SCAN", "program": "dft", "known_error": "In our tests on 21 metals, its reflectance near 633 nm missed the measured one by 4 percentage points in the median, but by 19 to 28 in copper, TiN and AuAl₂, and in an earlier test by 38 in VN."}, "notes": ["The spectrum is that of independent particles, without local fields or spin–orbit coupling. The free electrons' damping isn't calculated, but taken as 0.1 eV. The transitions between bands are smeared by 0.1 eV, and their lifetimes, which would smooth peaks and dips, are left out.", "A reflectance is a flat surface's at normal incidence, and the colour is that of its mirror reflection in daylight. They and ε are means over polarisations. The film is free-standing and has that mean ε, and the sunlight is AM1.5G. The sphere is far smaller than the wavelength, and a value for a range is a mean over photon energy. The dip is the lowest clear local minimum from 390 to 750 nm, and its place is only rough.", "r²SCAN puts the filled d bands of Ag too high, so any transitions from them begin too low, in a true metal by some tenths of an eV. These are the figures of the magnetic order that is given, and can change much with that order. The plasma energy and colour can be far off if the moments are false.", "The lowest plasmon is taken as the first energy at which ε₁ rises through zero with an ε₂ under 2, or under 5 if that zero is sharp. The strongest peak of energy loss can lie far higher. Over 8 eV ε₁ often grazes zero, so the plasmon can be many eV wide, and another zero could have counted. Its energy hasn't been tested against measurement."], "caution": "The crystal's structure or ground state is in some doubt; see the notes after the results.", "values": {"unscreened_plasma_energy_of_free_electrons_eV": 3.28, "least_unscreened_plasma_energy_over_polarisations_eV": 2.58, "polarisation_of_plasmon_and_onset": "along c", "lowest_plasmon_eV": 8.07, "interband_onset_eV": null, "reflectance_percent": {"450 nm": 45, "550 nm": 48, "633 nm": 52, "650 nm": 52}, "permittivity_at_633_nm": {"ε1": 1.8, "ε2": 12}, "dip_in_reflectance": {"wavelength_nm": 480, "reflectance_percent": 41}, "interband_ε2": {"0.5 eV": 32, "0.75 eV": 26, "1 eV": 14, "1.25 eV": 13, "1.5 eV": 13, "2 eV": 12, "3 eV": 7.9, "5 eV": 3.4}, "colour_CIELAB": {"L*": 75, "a*": 4, "b*": 4, "C*": 6}, "sunlight_absorbed_by_an_opaque_piece_percent": 49, "daylight_through_a_10_nm_film_percent": 37, "width_of_hyperbolic_range_eV": 0.15, "absorption_of_a_small_sphere_in_water_um2_per_um3": {"400 to 700 nm": 26, "700 to 1350 nm": 5.4}, "mean_interband_ε2_from_800_to_2500_nm": 18}, "structure": {"cell": {"a": 5.013, "c": 3.608}, "sites": [["Ca", "2e", 0, 0.5, 0.5], ["Ni", "1a", 0, 0, 0], ["Ag", "1c", 0.5, 0.5, 0], ["N", "1b", 0, 0, 0.5]], "relaxed_in": "r²SCAN", "starting_structure": "a calculated one from the Alexandria database"}, "ground_state": {"method": "r²SCAN", "program": "dft", "energy_above_hull_meV_per_atom": 35, "magnetic_order": "antiferromagnetic"}, "notes_on_the_results": {"notes": ["The free electrons' plasma energy is 3.28 eV (2.6 across c and 4.3 along c). The plasmon is given for light polarised along c, where the crystal conducts best. That polarisation's ε₁ first rises through zero at 4.77 eV, but with an ε₂ of 3.1 that is too damped to count as a plasmon. With such a loss a zero counts only if its width is under a fifth of its energy, and this one's width is 4.02 eV. The lowest zero that is sharp, or has little loss, is the plasmon at 8.07 eV.", "For light polarised along c, the ε₂ of the transitions between bands is already over 1 at 0.3 eV, the lowest energy that is looked at, so no onset is given. A clear window, in which it stays under 1 just above the plasmon, is looked for only where the plasmon lies under 5 eV.", "At 633 nm, by axis, ε is 6.3 + 15i across c and −7.2 + 5.4i along c. Depending on the polarisation, it reflects 44% across c and 68% along c, a contrast of 25 points by the unrounded values.", "Between 0.5 and 5 eV, a small sphere of it in water absorbs with its most prominent peak at 4.08 eV, where its cross-section for each volume is 87 μm² per μm³ and ε is −1.7 + 3.9i for the polarisation that absorbs most. The sphere's plasmon needs ε₁ near −3.5 and a small ε₂.", "From 1.06 eV to 1.21 eV the crystal is hyperbolic: ε₁ is negative for one polarisation and positive for another, and in both larger in size than ε₂. The loss matters least at 1.12 eV, where ε is 11 + 9.9i across c and −29 + 17i along c. Its lower end is set by the positive ε₁, and just beyond it ε is 9.3 + 9.4i across c. Its upper end is set by the positive ε₁, and just beyond it ε is 12 + 12i across c.", "The remaining notes are on the crystal's structure and ground state.", "DFT often gives a metal weak moments that the real one lacks, so this one's may not be real."]}, "run_times": {"this_property": ["r²SCAN single point with independent-particle optics (10 atoms, 450 k-points, 225-point k-mesh for the optics, 148 bands, k·p interpolation between the k-points, spin-polarised): 3.0 min on 4 vCPUs (AMD EPYC)."]}}